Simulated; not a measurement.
{"step": "iPr-dad* → CH3CH(CH3)NCHCHNC(CH3)CH3* + H*", "abbreviations": {"iPr-dad": "1,4-diisopropyl-1,4-diazabutadiene, C8H16N2"}, "face": "Ni(111)", "about": "Part of a network of reactions for the thermal atomic layer deposition of Ni on itself. The slab was cut from the crystal at rev-vdW-DF2's lattice (a = 3.497 Å), and is 6.1 Å thick, with its lowest 50% of atoms held. It's a magnet in rev-vdW-DF2, with up to 0.7 μB on an atom, and the learned potentials that proposed its structures take no spin. In rev-vdW-DF2's tests of this slab with Cl, CO and an adatom, a finer k-mesh than the energies' moved an energy of adsorption by up to 0.01 eV (0.8%), a wider cell (where the site was the same) by 0.007 eV (0.4%), and more held layers by 0.01 eV (0.6%), where the percentages are of those energies' mean size. r²SCAN+rVV10 makes the clean slab a stronger magnet than rev-vdW-DF2 does (0.81 μB an atom against 0.65), and can stand apart on it: counted from CH₄ and H₂, it puts a C atom 0.48 eV higher, against at most 0.13 on the pure metals without spin.", "method": "Plane-wave PAW DFT in our DFT code. rev-vdW-DF2 made the structures and vibrations, from starts that learned potentials proposed, and r²SCAN+rVV10, optB88-vdW and RPBE are single points on those structures. optB88-vdW is close kin to rev-vdW-DF2, so their agreement shows little, and RPBE has no dispersion, so it binds large fragments too weakly. A star marks what is adsorbed. Each fragment is alone in its cell on a clean face, where a film that grows is crowded and rough. Energies are electronic, with no zero-point energy unless they say so. The slab is Ni100, with its lowest 50 atoms held, in a cell of 1.32 nm² by 25 Å, with a dipole correction. Its k-mesh is 2×2 shifted for structures and 2×2 shifted for energies, which are extrapolated from a Gaussian smearing of 0.2 eV. Each energy had a search for lower electronic states. rev-vdW-DF2's also tested for a magnet, and the other methods have spin only where it found one. Wavenumbers are with the slab held still, so by the reduced mass the stretch of a bond to one of its atoms is too low, by up to about half where that atom is much the lighter. Reactants and products are each at their lowest found, and apart, from runs that aren't among those timed here. Free molecules and solids were relaxed in rev-vdW-DF2 too, in cells and meshes of their own, and each method has one cutoff for them and the slab. Atoms count as bonded within 1.22 times the sum of their covalent radii plus 0.1 Å, and hollows of different stacking aren't told apart.", "search": "The learned potential PET-MAD began 18 scans and 40 guesses with the bonds half made, and refined the lowest, which it also tried at 24 other places. Another learned potential climbed from 32 copies of the lowest tops. DFT tried 4 of the lowest paths, and a lower one may exist. Moves between sites and conformers are taken to be faster than the step. One calculator jumped between all these structures, which is the likely cause of any warning on its trajectory's energy.", "known_errors": ["Against 15 barriers of small molecules on Ru, Rh, Ir and NiAl, derived from measurements (three are those of functionals that match molecular beams, one of them RPBE), the mean absolute error was 0.41 eV (46% of the mean size) in rev-vdW-DF2, 0.50 (55%) in r²SCAN+rVV10, 0.35 (39%) in optB88-vdW and 0.16 (18%) in RPBE. On average rev-vdW-DF2 put the 7 from the gas 0.56 eV (77%) too low, the 5 splittings on the surface 0.29 eV (31%) too low and the 3 recombinations 0.28 eV (22%) too high. In rev-vdW-DF2, 29 differences between them of over 0.2 eV (0.87 on average) were 58% off, and 86% had the right sign. So rev-vdW-DF2 missed our pass mark (0.2 eV and 25%, with differences under 50% off and 85% right in sign). RPBE met it. Trends between faces are barely tested. No measured case had a halogen, a precursor or a large ligand, or was on Mo or a silicide.", "A random 162 steps were searched again on PET-MAD alone, about three times as hard and from another seed. In rev-vdW-DF2 its top was over 0.1 eV lower (about 14% of a typical barrier) in 24, and that much higher in 11. Only 10 of the lower ones were converged saddles that lead to the products, and those were at most 0.5 eV lower.", "As a test of the program alone, VASP made r²SCAN+rVV10 single points on the same structures for 1099 steps of smaller fragments without spin. Its barriers differed from our DFT code's by a mean 0.004 eV (0.6% of their mean size), and by at most 0.03."], "outcome": "The top is a saddle that was converged on DFT's forces, with a negative curvature along its mode. DFT relaxations from its two sides gave the structures before and after it. Those could stop at 0.05 eV/Å, so either may be a shelf and no true minimum.", "top_above_the_reactants_eV": {"rev-vdW-DF2": 0.73, "r²SCAN+rVV10": 0.8, "optB88-vdW": 0.82, "RPBE": 0.98, "range": "0.25 eV, 30% of their mean size (0.09 eV without RPBE)"}, "top_above_the_free_molecule_eV": {"rev-vdW-DF2": -1.93, "r²SCAN+rVV10": -2.4, "optB88-vdW": -1.83, "RPBE": 0.89, "range": "3.29 eV, 187% of their mean size (0.57 eV without RPBE)", "signs": "differ, but only by RPBE's"}, "reaction_energy_eV": {"rev-vdW-DF2": -0.17, "r²SCAN+rVV10": -0.09, "optB88-vdW": -0.14, "RPBE": -0.19, "range": "0.10 eV, 68% of their mean size (0.08 eV without RPBE)", "signs": "agree"}, "rates": {"about": "By transition-state theory, at kT/h over the highest in free energy of the top and the two sides, with no tunnelling, diffusion or count of equivalent paths. Where two fragments meet, a constant is per site, and is to be multiplied by both coverages. The adsorbate's atoms vibrate harmonically on a rigid slab, with imaginary modes and those under 50 cm⁻¹ raised to that, which understates the entropy of what is loosely bound.", "°C": [200, 300, 400], "forward": {"rev-vdW-DF2_zero_point_change_to_the_top_eV": -0.19, "rev-vdW-DF2_prefactor_over_the_top_at_300_°C_per_s": "3.6e+12", "log10_rate_constant_per_s": {"rev-vdW-DF2": [6.7, 7.8, 8.5], "r²SCAN+rVV10": [5.9, 7.1, 8.0], "optB88-vdW": [5.7, 6.9, 7.8], "RPBE": [4.0, 5.6, 6.7], "range": [2.7, 2.2, 1.8], "range_without_RPBE": [1.0, 0.9, 0.7]}}, "backward": {"rev-vdW-DF2_zero_point_change_to_the_top_eV": -0.04, "rev-vdW-DF2_prefactor_over_the_top_at_300_°C_per_s": "9.7e+11", "log10_rate_constant_per_s": {"rev-vdW-DF2": [2.8, 4.4, 5.6], "r²SCAN+rVV10": [2.9, 4.6, 5.7], "optB88-vdW": [2.2, 3.9, 5.2], "RPBE": [0.0, 2.1, 3.6], "range": [2.9, 2.5, 2.1], "range_without_RPBE": [0.7, 0.7, 0.5]}}, "from_the_gas": {"about": "Of an ideal gas that is trapped at every collision, and then either leaves or takes this step, on 15 sites a nm².", "collisions_per_site_and_s_at_10_Pa": [6800.0, 6200.0, 5700.0], "log10_chance_per_collision": {"rev-vdW-DF2": [0.0, 0.0, 0.0], "r²SCAN+rVV10": [0.0, 0.0, 0.0], "optB88-vdW": [0.0, 0.0, 0.0], "RPBE": [-15.3, -13.8, -12.8], "range": [15.3, 13.8, 12.8], "range_without_RPBE": [0.0, 0.0, 0.0]}}}, "in_rev-vdW-DF2": {"apart": {"iPr-dad*": "N to 2 Ni (×2); C to 1 Ni (×2)", "CH3CH(CH3)NCHCHNC(CH3)CH3*": "N to 1 Ni; C to 1 Ni (×2); N to 2 Ni", "H*": "H to 3 Ni"}, "along_the_path": {"before": {"eV_against_the_top_on_the_structures_mesh": -0.59, "parting_C5–H6_Å": 1.12, "bonded": "N to 2 Ni (×2); C to 1 Ni (×2)"}, "top": {"eV_against_the_top_on_the_structures_mesh": 0.0, "parting_C5–H6_Å": 1.54, "bonded": "C to 1 Ni (×3); H to 1 Ni; N to 2 Ni (×2)"}, "after": {"eV_against_the_top_on_the_structures_mesh": -0.64, "parting_C5–H6_Å": 2.48, "bonded": "C to 1 Ni (×3); H to 3 Ni; N to 2 Ni (×2)"}}, "at_the_top": {"bonds_to_the_slab_Å": {"C5–Ni(s)": [2.16], "H6–Ni(s)": [1.51], "N11–Ni(s)": [1.96, 2.13], "C12–Ni(s)": [1.99], "C14–Ni(s)": [1.94], "N16–Ni(s)": [1.93, 1.98]}, "own_bonds_Å": {"C1–C5": 1.52, "C5–C7": 1.52, "C5–N11": 1.45, "N11–C12": 1.39, "C12–C14": 1.49, "C14–N16": 1.44, "N16–C17": 1.49, "C17–C19": 1.53, "C17–C23": 1.53}, "bader_charge_e": -0.71, "bader_charges_e": {"C1": 0.03, "C5": 0.25, "C7": 0.01, "N11": -1.03, "C12": 0.29, "C14": 0.23, "N16": -0.97, "C17": 0.32, "C19": 0.02, "C23": 0.01}, "work_function_eV": {"clean": 5.34, "with_it": 4.16}, "d_band_centre_of_the_bonded_atoms_when_clean_eV": -1.46, "moment_of_the_cell_μB": {"clean": 64.57, "with_it": 62.56}, "largest_move_of_a_slab_atom_Å": 0.15, "wavenumbers_cm-1": "947i 71 84 86 99 106 135 185 212 224 227 238 250 273 296 319 347 370 393 423 450 458 486 525 543 576 635 716 765 808 863 899 914 920 924 938 978 998 1044 1062 1096 1119 1143 1146 1161 1191 1243 1286 1316 1320 1339 1342 1358 1359 1400 1412 1426 1430 1433 1435 1441 1452 1869 2858 2886 2907 2926 2930 2935 2943 2968 2997 2999 3005 3005 3009 3012 3022", "structure_Å": "C1 0.00 0.00 2.89; H2 0.45 -0.36 3.83; H3 -0.22 -0.88 2.26; H4 -0.94 0.52 3.11; C5 0.98 0.94 2.19; H6 0.00 1.81 1.37; C7 1.35 2.12 3.08; H8 0.43 2.63 3.42; H9 1.96 2.87 2.55; H10 1.89 1.77 3.98; N11 2.09 0.20 1.63; C12 3.40 0.57 1.88; H13 3.59 1.45 2.51; C14 4.47 -0.46 1.79; H15 4.37 -1.33 2.46; N16 5.80 0.06 1.60; C17 6.69 0.25 2.78; H18 7.66 0.59 2.35; C19 6.16 1.36 3.69; H20 5.99 2.28 3.12; H21 5.21 1.06 4.17; H22 6.89 1.57 4.48; C23 6.94 -1.05 3.54; H24 6.02 -1.43 4.01; H25 7.33 -1.83 2.86; H26 7.68 -0.88 4.34; Ni(s) 0.53 1.19 0.09; Ni(s) 1.77 -1.02 0.12; Ni(s) 3.07 1.20 0.03; Ni(s) 4.23 -1.06 -0.04; Ni(s) 6.66 -0.95 0.13; Ni(s) 5.56 1.23 0.08"}}, "notes": ["Whatever has over nine atoms other than H is in a wider cell than the rest. Each energy is taken against its own cell's clean slab.", "No barrier was sought between the gas and its adsorbed state."], "run_times": ["a search for a fragment's poses with the learned potential PET-MAD (126 atoms): 1,159 s on 16 vCPUs (AMD EPYC).", "a search for a step's saddles with the learned potential PET-MAD (126 atoms): 958 s on 16 vCPUs (AMD EPYC).", "rev-vdW-DF2 search for a saddle and its ends in our DFT code, with the learned potential PET-MAD choosing the steps, 2 runs (126 atoms): 4,381 to 5,204 s each on 16 vCPUs (Intel Xeon).", "rev-vdW-DF2 relaxation of a slab in our DFT code (100 atoms): 535 s on 16 vCPUs (Intel Xeon).", "rev-vdW-DF2 single point on a slab in our DFT code, with a search for lower electronic states, 3 runs (100 to 126 atoms): 339 to 596 s each on 16 vCPUs (AMD EPYC, Intel Xeon).", "r²SCAN+rVV10 single point on a slab in our DFT code, with a search for lower electronic states, 2 runs (100 to 126 atoms): 732 to 1,201 s each on 16 vCPUs (Intel Xeon).", "optB88-vdW single point on a slab in our DFT code, with a search for lower electronic states, 2 runs (100 to 126 atoms): 334 to 526 s each on 16 vCPUs (AMD EPYC, Intel Xeon).", "RPBE single point on a slab in our DFT code, with a search for lower electronic states, 2 runs (100 to 126 atoms): 389 to 1,049 s each on 16 vCPUs (Intel Xeon).", "searches for saddles and their ends with a learned potential, and not DFT (126 atoms): 17 s on one shared H100.", "rev-vdW-DF2 force constants of an adsorbate by finite differences in our DFT code, 5 runs (126 atoms): 1,244 to 2,572 s each on 16 vCPUs (AMD EPYC, Intel Xeon)."]}